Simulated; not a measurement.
{"formula": "Ba2Cu2UTe5", "space_group": "C2/m", "property": "altermagnetism and spin splitting", "method": {"name": "r²SCAN+rVV10", "program": "dft", "known_error": "Its classing of a given order agreed with a second analysis for all 137 antiferromagnets in our tests, so it is as sure as the calculated order and structure."}, "notes": ["The values leave out spin–orbit coupling.", "The remaining notes are on the crystal's structure and ground state.", "A partly filled 5f shell has several states in r²SCAN, and a calculation can end in one that is up to 0.1 eV per atom above the lowest, with another gap and another ranking of the magnetic orders.", "The moments on uranium are the spins alone, without the orbital moment, which opposes the spin and is usually as large or larger. The real moments on uranium, and their order, may be quite different, or they may vanish.", "r²SCAN+rVV10 can choose the wrong magnetic order, or give one to a crystal that really has none."], "caution": "The crystal's structure or ground state is in some doubt; see the notes after the results.", "values": {"is_altermagnet": false, "largest_spin_moment_within_a_sphere_μB": 2.24}, "structure": {"cell": {"a": 14.982, "b": 4.468, "c": 10.327, "beta": 115.81}, "sites": [["Ba", "4i", 0.1748, 0, 0.7019], ["Cu", "4i", 0.4502, 0, 0.715], ["U", "2a", 0, 0, 0], ["Te", "2d", 0, 0.5, 0.5], ["Te", "4i", 0.1488, 0, 0.3146], ["Te", "4i", 0.3788, 0, 0.0627]], "relaxed_in": "r²SCAN+rVV10", "starting_structure": "a calculated one, made by putting other elements into a structure from the Materials Project or the Crystallography Open Database and relaxing it with the learned potential PET-OMat"}, "ground_state": {"method": "r²SCAN+rVV10", "program": "dft", "energy_above_hull_meV_per_atom": 0, "magnetic_order": "antiferromagnetic"}, "notes_on_the_results": {"notes": ["In the calculated order, spins are opposed in all of the U–U pairs at 4.47 Å. The real crystal's pattern can be another.", "It isn't an altermagnet, since a translation takes one spin's atoms to the other's, which makes the two spins' bands the same at every k-point. None of the orders that were searched is one.", "The remaining notes are on the crystal's structure and ground state.", "The ground state's band edges weren't searched for again with spin–orbit coupling, so its gap with that may be too wide.", "In r²SCAN+rVV10, a gap as narrow as this crystal's is often half the real one, or less."]}}